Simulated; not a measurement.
{"formula": "La5Mg4Ag4", "space_group": "I4/m", "property": "electric field gradients and quadrupole couplings", "method": {"name": "r²SCAN", "program": "dft", "known_error": "In our tests on 74 crystals, 83 quadrupole couplings of various elements lay typically 10% from the measured ones, and within 25% four times in five, though small ones can be far off."}, "notes": ["The gradients are for atoms at rest. Vzz is the tensor's principal value of largest size. A coupling is the size of eQVzz/h, for the isotope's tabulated quadrupole moment Q (Stone, IAEA, INDC(NDS)-0833, 2021). A site's number counts its element's sites in the structure's order."], "caution": "Some of these results are doubtful; see the notes after them.", "structure": {"cell": {"a": 12.041, "c": 4.884}, "sites": [["La", "2a", 0, 0, 0], ["La", "8h", 0.2949, 0.3732, 0], ["Mg", "8h", 0.1005, 0.5798, 0], ["Ag", "8h", 0.0637, 0.2592, 0]], "relaxed_in": "r²SCAN", "starting_structure": "a calculated one from the Alexandria database"}, "values": {"sites": {"La1": {"Vzz_1e21_V_per_m2": 5.52, "asymmetry": 0.0, "Vzz_axis": "along c", "isotope": "139La", "quadrupole_coupling_size_MHz": 27.5, "highest_NQR_line_MHz": 5.9}, "La2": {"Vzz_1e21_V_per_m2": 11.7, "asymmetry": 0.1, "Vzz_axis": "at right angles to c", "isotope": "139La", "quadrupole_coupling_size_MHz": 58.5, "highest_NQR_line_MHz": 12.5}, "Mg": {"Vzz_1e21_V_per_m2": 0.79, "asymmetry": 0.26, "isotope": "25Mg", "quadrupole_coupling_size_MHz": 3.82, "highest_NQR_line_MHz": 1.13}, "Ag": {"Vzz_1e21_V_per_m2": 9.26, "asymmetry": 0.8}}}, "ground_state": {"method": "r²SCAN", "program": "dft", "energy_above_hull_meV_per_atom": 47, "magnetic_order": "none"}, "notes_on_the_results": {"notes": ["At Mg and Ag, a coarser mesh of k-points may change the gradient by up to a quarter, or by 0.04 × 10²¹ V/m² where it is small."]}, "run_times": {"this_property": ["r²SCAN single point with electric field gradients, 2 runs (13 atoms): 10 s (320 k-points) and 22 s (648 k-points) on 16 vCPUs (AMD EPYC)."]}}